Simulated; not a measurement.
{"formula": "YMg2AgAu4", "space_group": "R-3m", "property": "optical response and colour of a metal", "method": {"name": "r²SCAN", "program": "dft", "known_error": "In our tests on 21 metals, its reflectance near 633 nm missed the measured one by 4 percentage points in the median, but by 19 to 28 in copper, TiN and AuAl₂, and in an earlier test by 38 in VN."}, "notes": ["The spectrum is that of independent particles, without local fields or spin–orbit coupling. The free electrons' damping isn't calculated, but taken as 0.1 eV. The transitions between bands are smeared by 0.1 eV, and their lifetimes, which would smooth peaks and dips, are left out.", "A reflectance is a flat surface's at normal incidence, and the colour is that of its mirror reflection in daylight. They and ε are means over polarisations. The film is free-standing and has that mean ε, and the sunlight is AM1.5G. The sphere is far smaller than the wavelength, and a value for a range is a mean over photon energy. The dip is the lowest clear local minimum from 390 to 750 nm, and its place is only rough.", "r²SCAN puts the filled d bands of Au too high, so any transitions from them begin too low, in a true metal by some tenths of an eV.", "The lowest plasmon is taken as the first energy at which ε₁ rises through zero with an ε₂ under 2, or under 5 if that zero is sharp."], "structure": {"cell": {"a": 4.622, "c": 25.234}, "sites": [["Y", "3a", 0, 0, 0], ["Mg", "6c", 0, 0, 0.2382], ["Ag", "3b", 0, 0, 0.5], ["Au", "6c", 0, 0, 0.1212], ["Au", "6c", 0, 0, 0.3896]], "relaxed_in": "r²SCAN", "starting_structure": "a calculated one from the Alexandria database"}, "values": {"unscreened_plasma_energy_of_free_electrons_eV": 5.48, "least_unscreened_plasma_energy_over_polarisations_eV": 4.59, "polarisation_of_plasmon_and_onset": "across c", "lowest_plasmon_eV": null, "interband_onset_eV": null, "reflectance_percent": {"450 nm": 57, "550 nm": 64, "633 nm": 73, "650 nm": 74}, "permittivity_at_633_nm": {"ε1": -14, "ε2": 13}, "dip_in_reflectance": {"wavelength_nm": 460, "reflectance_percent": 56}, "interband_ε2": {"0.5 eV": 98, "0.75 eV": 60, "1 eV": 33, "1.25 eV": 23, "1.5 eV": 24, "2 eV": 12, "3 eV": 9.1, "5 eV": 4.0}, "plasmonic_quality_−ε1/ε2_at_633_nm": 1.1, "colour_CIELAB": {"L*": 84, "a*": 5, "b*": 7, "C*": 8}, "sunlight_absorbed_by_an_opaque_piece_percent": 29, "daylight_through_a_10_nm_film_percent": 33, "width_of_hyperbolic_range_eV": 0.0, "absorption_of_a_small_sphere_in_water_um2_per_um3": {"400 to 700 nm": 21, "700 to 1350 nm": 3.8}, "mean_interband_ε2_from_800_to_2500_nm": 42}, "ground_state": {"method": "r²SCAN", "program": "dft", "energy_above_hull_meV_per_atom": 93, "magnetic_order": "none"}, "notes_on_the_results": {"notes": ["The free electrons' plasma energy is 5.48 eV (5.9 across c and 4.6 along c). The plasmon is given for light polarised across c, where the crystal conducts best. That polarisation's ε₁ first rises through zero at 9.16 eV, but with an ε₂ of 2.2 that is too damped to count as a plasmon. With such a loss a zero counts only if its width is under a fifth of its energy, and this one's width is 6.01 eV. That polarisation has no plasmon up to 22 eV.", "For light polarised across c, the ε₂ of the transitions between bands is already over 1 at 0.3 eV, the lowest energy that is looked at, so no onset is given.", "The absorption of a small sphere of it in water has no strong, clear peak between 0.5 and 5 eV, but rises to 98 μm² per μm³ by 5 eV. The sphere's plasmon needs ε₁ near −3.5 and a small ε₂.", "From 6.38 eV to 7.81 eV, ε₁ is negative for one polarisation and positive for another. But to count as hyperbolic it has to be larger in size than ε₂ in both, and no such range is 0.05 eV wide. Within that stretch it comes nearest at 6.96 eV, where ε is −0.62 + 3.1i across c and 0.43 + 3.1i along c."]}, "run_times": {"this_property": ["r²SCAN single point with independent-particle optics (8 atoms, 400 k-points, 116 bands, k·p interpolation between the k-points): 82 s on 4 vCPUs (Intel Xeon)."]}}